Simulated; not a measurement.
{"formula": "Sr2Cu3O5", "space_group": "Cmmm", "property": "magnetic ordering temperature, exchange couplings and magnons", "method": {"name": "r²SCAN linear response, with a classical Monte Carlo", "program": "The DFT code and UppASD 6.0.2"}, "notes": ["The spins are turned slightly, with all the electrons free to relax, and the energy is mapped on E = −Σ J e·e over pairs of unit vectors, so a positive J favours parallel spins.", "The Curie–Weiss temperature is much rougher than an ordering temperature, and can have the wrong sign where couplings compete.", "A coupling's neighbours are the number of such pairs that an atom of its first site has, on average.", "With the same couplings, quantum spins S would have mean-field and Curie–Weiss temperatures (S + 1)/S times as large as these classical ones.", "An element's sites are numbered as they come in the structure.", "The remaining notes are on the crystal's structure and ground state.", "r²SCAN can choose the wrong magnetic order, or give one to a crystal that really has none."], "caution": "Some of these results are doubtful; see the notes after them.", "values": {"neel_temperature_K": null, "mean_field_temperature_K": 451, "curie_weiss_temperature_K": -314, "model_keeps_the_order": true, "magnon_bandwidth_meV": 478, "fastest_magnon_speed_km_per_s": 200, "mean_spins_with_what_they_induce_μB": {"Cu1": 0.6, "Cu2": 0.65}, "chief_couplings": [{"pair": "Cu2–Cu2", "distance_Å": 2.78, "neighbours": 2, "spins": "half opposed", "J_meV": 3.6}, {"pair": "Cu2–Cu2", "distance_Å": 3.47, "neighbours": 2, "spins": "opposed", "J_meV": -0.45}, {"pair": "Cu2–Cu2", "distance_Å": 3.92, "neighbours": 2, "spins": "opposed", "J_meV": -38.8}, {"pair": "Cu2–Cu2", "distance_Å": 7.7, "neighbours": 1, "spins": "parallel", "J_meV": -7.6}, {"pair": "Cu1–Cu1", "distance_Å": 3.47, "neighbours": 2, "spins": "opposed", "J_meV": -0.8}, {"pair": "Cu1–Cu1", "distance_Å": 3.92, "neighbours": 2, "spins": "opposed", "J_meV": -26.6}, {"pair": "Cu1–Cu2", "distance_Å": 3.85, "neighbours": 2, "spins": "opposed", "J_meV": -15.6}, {"pair": "Cu1–Cu2", "distance_Å": 5.49, "neighbours": 4, "spins": "parallel", "J_meV": 8.5}, {"pair": "Cu1–Cu2", "distance_Å": 8.73, "neighbours": 4, "spins": "opposed", "J_meV": -3.1}]}, "structure": {"cell": {"a": 3.916, "b": 19.347, "c": 3.473}, "sites": [["Sr", "4i", 0, 0.1017, 0], ["Cu", "2c", 0.5, 0, 0.5], ["Cu", "4j", 0, 0.3009, 0.5], ["O", "2d", 0, 0, 0.5], ["O", "4j", 0, 0.203, 0.5], ["O", "4j", 0, 0.3998, 0.5]], "relaxed_in": "r²SCAN", "starting_structure": "a calculated one from the Materials Project"}, "ground_state": {"method": "r²SCAN", "program": "dft", "energy_above_hull_meV_per_atom": 7, "magnetic_order": "antiferromagnetic"}, "notes_on_the_results": {"notes": ["In this calculation it is an insulator.", "All of one atom's couplings add up to: Cu1 +124, Cu2 +112 meV. In such a sum each counts as positive where it favours this order. The model fades them out between 7 and 14 Å, and each sum is of the faded ones, though the chief couplings are given whole. In the model, parallel spins lie 98 meV per spin above this order, with the structure held.", "This order isn't quite stable in the model, but cooling it in UppASD finds nothing that is lower by a thousandth of its energy.", "In a classical Monte Carlo (UppASD) it orders at 143 K, against 451 K in mean field. In two directions or three the order has next to no stiffness against a slow twist, since its couplings are weak there, or cancel. The Monte Carlo's figure then rests on what little holds the order together, and on the shape of the sample that was simulated, so it isn't given as a value. Whether and where the real crystal orders would also depend on quantum fluctuations and on the anisotropy, which is left out.", "The magnons are from linear spin-wave theory without anisotropy. The long waves' speed in the slowest direction couldn't be settled.", "The response is on a k-mesh of 128 points, with a smearing of 0.05 eV.", "On Cu, r²SCAN's magnons are probably too high, as Sr₂CuO₂Cl₂'s are by nearly half.", "The remaining notes are on the crystal's structure and ground state.", "Learned potentials relaxed some other structures of this formula and put them higher, and DFT didn't calculate them, so one may still be lower.", "Without a U, the gap in r²SCAN of a compound with moments on an open d shell can be several times too narrow."]}, "run_times": {"this_property": ["r²SCAN single point (20 atoms, 75 k-points, spin-polarised, light settings): 16 s on 16 vCPUs (AMD EPYC).", "r²SCAN single point with exchange couplings (20 atoms, 128 k-points, spin-polarised): 3.7 min on 16 vCPUs (Intel Xeon).", "UppASD, classical Heisenberg Monte Carlo temperature scan with the model's ground state and spin waves (6 spins and 758 couplings per cell, supercells of some thousands of spins): 4.5 min on 2 vCPUs (AMD EPYC).", "Together these used 73 vCPU-minutes."]}}